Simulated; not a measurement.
{"formula": "Sc3NbAl8", "space_group": "R3m", "property": "electric field gradients and quadrupole couplings", "method": {"name": "r²SCAN", "program": "dft", "known_error": "In our tests on 74 crystals, 83 quadrupole couplings of various elements lay typically 10% from the measured ones, and within 25% four times in five, though small ones can be far off."}, "notes": ["The gradients are for atoms at rest. Vzz is the tensor's principal value of largest size. A coupling is the size of eQVzz/h, for the isotope's tabulated quadrupole moment Q (Stone, IAEA, INDC(NDS)-0833, 2021). A site's number counts its element's sites in the structure's order."], "caution": "Some of these results are doubtful; see the notes after them.", "values": {"sites": {"Sc1": {"Vzz_1e21_V_per_m2": 0.65, "asymmetry": 0.0, "isotope": "45Sc", "quadrupole_coupling_size_MHz": 3.44, "highest_NQR_line_MHz": 0.736}, "Sc2": {"Vzz_1e21_V_per_m2": -0.3, "asymmetry": 0.0, "isotope": "45Sc", "quadrupole_coupling_size_MHz": 1.58, "highest_NQR_line_MHz": 0.339}, "Sc3": {"Vzz_1e21_V_per_m2": -0.84, "asymmetry": 0.0, "isotope": "45Sc", "quadrupole_coupling_size_MHz": 4.45, "highest_NQR_line_MHz": 0.954}, "Nb": {"Vzz_1e21_V_per_m2": 0.27, "asymmetry": 0.0, "isotope": "93Nb", "quadrupole_coupling_size_MHz": 2.09, "highest_NQR_line_MHz": 0.349}, "Al1": {"Vzz_1e21_V_per_m2": 0.05, "asymmetry": 0.0, "Vzz_axis": "along c", "isotope": "27Al", "quadrupole_coupling_size_MHz": 0.171, "highest_NQR_line_MHz": 0.051}, "Al2": {"Vzz_1e21_V_per_m2": 0.76, "asymmetry": 0.0, "Vzz_axis": "along c", "isotope": "27Al", "quadrupole_coupling_size_MHz": 2.68, "highest_NQR_line_MHz": 0.803}, "Al3": {"Vzz_1e21_V_per_m2": 0.39, "asymmetry": 0.83, "Vzz_axis": "at 33° to its shortest bond (to Al)", "isotope": "27Al", "quadrupole_coupling_size_MHz": 1.38, "highest_NQR_line_MHz": 0.375}, "Al4": {"Vzz_1e21_V_per_m2": 0.47, "asymmetry": 0.64, "Vzz_axis": "at 47° to its shortest bond (to Al)", "isotope": "27Al", "quadrupole_coupling_size_MHz": 1.66, "highest_NQR_line_MHz": 0.466}}}, "structure": {"cell": {"a": 5.275, "c": 25.868}, "sites": [["Sc", "3a", 0, 0, 0], ["Sc", "3a", 0, 0, 0.1259], ["Sc", "3a", 0, 0, 0.5026], ["Nb", "3a", 0, 0, 0.6259], ["Al", "3a", 0, 0, 0.3135], ["Al", "3a", 0, 0, 0.8135], ["Al", "9b", 0.1664, 0.8336, 0.8984], ["Al", "9b", 0.1672, 0.8328, 0.3952]], "relaxed_in": "r²SCAN", "starting_structure": "a calculated one from the Alexandria database"}, "ground_state": {"method": "r²SCAN", "program": "dft", "energy_above_hull_meV_per_atom": 24, "magnetic_order": "none"}, "notes_on_the_results": {"notes": ["By Löwdin's projections, Al2's p orbital along the axis of Vzz holds 0.69 electrons, and the two across it 0.90 each on average; Al3's p orbital along the axis of Vzz holds 0.69 electrons, and the two across it 0.85 each on average; Al4's p orbital along the axis of Vzz holds 0.70 electrons, and the two across it 0.87 each on average. These counts move charge from anions to cations, so they compare only between sites with like neighbours, and to about 0.03 electron. In our tests such counts followed large changes of a gradient, but not always those of about 10%.", "At Sc1, Sc2, Sc3 and Nb, a coarser mesh of k-points may change the gradient by up to a quarter, or by 0.04 × 10²¹ V/m² where it is small.", "Where the asymmetry is near 1, Vzz's sign and axis say little."]}, "run_times": {"this_property": ["r²SCAN single point with electric field gradients (12 atoms, 864 k-points): 6 s on 16 vCPUs (AMD EPYC).", "r²SCAN single point with electric field gradients (12 atoms, 500 k-points): 19 s on 4 vCPUs (AMD EPYC).", "r²SCAN single point (12 atoms, 500 k-points): 26 s on 4 vCPUs (AMD EPYC).", "Together these used 4.6 vCPU-minutes."]}}